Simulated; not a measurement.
{"formula": "Zr3CoNiPdAl3", "space_group": "P-6", "property": "electric field gradients and quadrupole couplings", "method": {"name": "r²SCAN", "program": "our DFT code", "known_error": "In our tests on 74 crystals, none a known magnet or with a U, 83 quadrupole couplings lay typically 10% from the measured ones, but small ones can be far off, and in four salts with nearly degenerate d orbitals Fe's Mössbauer splittings were mostly 1.6 to 3 times too large."}, "notes": ["The gradients are for atoms at rest. Vzz is the tensor's principal value of largest size. A coupling is the size of eQVzz/h, for the isotope's tabulated quadrupole moment Q (Stone, IAEA, INDC(NDS)-0833, 2021).", "The gradient at Pd is what is left of large parts that cancel. In our repeats of gradients over 0.3 × 10²¹ V/m² that passed our other checks, our DFT code's and VASP's sizes differed by over a quarter at 3 of 36 sites of Pd and 12 of 55 of Pt.", "The gradient at Ni is less sure than the known error says. In our repeats of gradients over 0.3 × 10²¹ V/m² that passed our other checks, our DFT code's and VASP's sizes differed by over a quarter at 17 of 48 sites of Ni and 12 of 44 of Ir, against 4% of all others.", "The remaining notes are on the crystal's structure and ground state.", "r²SCAN can give a metal moments that are too large, or that the real one lacks, and can choose the wrong order."], "caution": "Some of these results are doubtful; see the notes after them.", "structure": {"cell": {"a": 7.071, "c": 3.405}, "sites": [["Zr", "3j", 0.3138, 0.0627, 0], ["Co", "1b", 0, 0, 0.5], ["Ni", "1c", "1/3", "2/3", 0], ["Pd", "1f", "2/3", "1/3", 0.5], ["Al", "3k", 0.0846, 0.6632, 0.5]], "relaxed_in": "r²SCAN", "starting_structure": "a calculated one from the Open Quantum Materials Database"}, "values": {"sites": {"Zr": {"Vzz_1e21_V_per_m2": 3.94, "asymmetry": 0.16, "isotope": "91Zr", "quadrupole_coupling_size_MHz": 16.8, "highest_NQR_line_MHz": 5.01}, "Co": {"Vzz_1e21_V_per_m2": 7.94, "asymmetry": 0.01, "isotope": "59Co", "quadrupole_coupling_size_MHz": 80.7, "highest_NQR_line_MHz": 17.3}, "Ni": {"Vzz_1e21_V_per_m2": 3.56, "asymmetry": 0.02, "isotope": "61Ni", "quadrupole_coupling_size_MHz": 13.9, "highest_NQR_line_MHz": 6.97}, "Pd": {"Vzz_1e21_V_per_m2": 17.3, "asymmetry": 0.0, "isotope": "105Pd", "quadrupole_coupling_size_MHz": 276, "highest_NQR_line_MHz": 82.7}, "Al": {"Vzz_1e21_V_per_m2": 0.94, "asymmetry": 0.53, "Vzz_axis": "along c", "isotope": "27Al", "quadrupole_coupling_size_MHz": 3.33, "highest_NQR_line_MHz": 0.951}}}, "ground_state": {"method": "r²SCAN", "program": "our DFT code", "energy_above_hull_meV_per_atom": 0, "magnetic_order": "antiferromagnetic"}, "notes_on_the_results": {"notes": ["By Löwdin's projections, Al's p orbital along the axis of Vzz holds 0.80 electrons, and the two across it 0.88 each on average. These counts move charge from anions to cations, so they compare only between sites with like neighbours, and to about 0.03 electron. In our tests an imbalance of under 0.2 electron followed the gradient poorly.", "At Zr, Co, Ni and Pd, a coarser mesh of k-points may change the gradient by up to a quarter, or by 0.04 × 10²¹ V/m² where it is small.", "The gradients are those of the magnetic state, whose order, uneven filling of the orbitals or slight distortion can give a site a gradient or an asymmetry that the structure's symmetry forbids. Where it makes a site's atoms differ, the largest is given. Vzz runs from +3.78 to +3.94 at Zr. An NQR line leaves out the hyperfine field of that order, which would split it.", "The remaining notes are on the crystal's structure and ground state.", "In its magnetic order, a distortion shifts atoms by up to 0.02 Å, which is averaged out in the structure that is given."]}, "run_times": {"this_property": ["Our DFT code, r²SCAN single point with electric field gradients, 4 runs (36 atoms, spin-polarised): from 14 min (108 k-points) to 55 min (210 k-points) on 16 vCPUs (AMD EPYC), summing to 1.9 h.", "Our DFT code, r²SCAN single point (36 atoms, 192 k-points, spin-polarised): 58 min on 16 vCPUs (AMD EPYC).", "Together these used 45 vCPU-hours."]}}